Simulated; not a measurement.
{"formula": "Hf3Pd4Bi2Sb2", "space_group": "I-42m", "property": "dielectric response", "method": {"name": "r²SCAN perturbation theory, at 0 K", "program": "dft", "known_error": "In our tests of r²SCAN on salts of Pb or Bi, without spin–orbit coupling, the static permittivity was typically 17% from the measured one and up to 68% (12 crystals), and the electronic permittivity was typically 26% too low where it was over 10 (6 crystals)."}, "notes": ["The indices and the reflectance, at normal incidence, hold well below the gap and above the vibrations, and the polarisability is by Clausius and Mossotti's relation. A single permittivity is a mean over directions, and the single index and the reflectance follow from the mean electronic permittivity. The principal indices are listed lowest first, and the birefringence is their spread.", "Tensors have x along a and y in the plane of a and b, and a Born tensor is that of the atom at its site's listed position, with a row for each direction of the field. An element's sites are numbered in the structure's order.", "The listed frequencies are harmonic, at Γ and transverse, with each degenerate set given once. Stability away from Γ wasn't calculated.", "The static permittivity is for a cell that keeps its shape, so it leaves out any part from a piezoelectric strain.", "The remaining notes are on the crystal's structure and ground state.", "Without spin–orbit coupling, the gap in r²SCAN of a compound of Pb, Bi or Po can be far wider than the real one, as it is in PbTe and Bi₂Te₃."], "caution": "Some of these results are doubtful; see the notes after them.", "values": {"static_permittivity": 21.8, "electronic_permittivity": 18.7, "ionic_permittivity": 3.02, "refractive_index": 4.33, "principal_refractive_indices": [4.324, 4.324, 4.334], "birefringence": 0.01, "reflectance_below_the_gap": 0.39, "electronic_polarisability_Å3_per_formula_unit": 52.4, "static_permittivity_tensor": [[21.8, 0, 0], [0, 21.8, 0], [0, 0, 21.7]], "electronic_permittivity_tensor": [[18.7, 0, 0], [0, 18.7, 0], [0, 0, 18.8]], "born_charges_e": [{"site": "Hf1", "mean": 2.94, "tensor": [[3.39, 0, 0], [0, 3.39, 0], [0, 0, 2.04]]}, {"site": "Hf2", "mean": 2.88, "tensor": [[2.62, 0.35, 0], [-0.35, 2.62, 0], [0, 0, 3.4]]}, {"site": "Pd", "mean": -2.77, "tensor": [[-2.79, 0.01, 0.21], [0.01, -2.79, 0.21], [-0.3, -0.3, -2.74]]}, {"site": "Bi", "mean": 0.4, "tensor": [[1.23, 0, 0], [0, 0.01, 0], [0, 0, -0.06]]}, {"site": "Sb", "mean": 0.8, "tensor": [[0.64, 0.21, 0], [0.21, 0.64, 0], [0, 0, 1.12]]}], "infrared_active_frequencies_cm-1": [73, 95, 101, 102, 111, 116, 124, 143, 152, 165, 178, 186, 191, 197], "permittivity_that_each_adds": [0.04, 0.01, 0.01, 0.11, 0.01, 0.24, 0.04, 0.11, 0.17, 0.18, 1.19, 0.63, 0.29, 0.01], "other_optical_frequencies_cm-1": [95, 96, 112, 163, 165, 176, 182], "highest_polar_longitudinal_frequency_cm-1": 197}, "structure": {"cell": {"a": 6.366, "c": 12.676}, "sites": [["Hf", "2a", 0, 0, 0], ["Hf", "4d", 0, 0.5, 0.25], ["Pd", "8i", 0.2375, 0.2375, 0.1334], ["Bi", "4c", 0, 0.5, 0], ["Sb", "4e", 0, 0, 0.2608]], "relaxed_in": "r²SCAN", "starting_structure": "a calculated one from the Open Quantum Materials Database"}, "ground_state": {"method": "r²SCAN", "program": "dft", "energy_above_hull_meV_per_atom": 0, "magnetic_order": "none"}, "notes_on_the_results": {"notes": ["The k-mesh may be coarse for the vibrations. It wasn't refined further, since a small error in their forces would change the static permittivity by under 4%.", "The least direct gap is only 1.04 eV in r²SCAN, whose gaps are usually too narrow, and spin–orbit coupling is left out, so the electronic permittivity and the figures that follow from it may be far off.", "Of the 3.02 that the ions add to the mean permittivity, 1.19 comes from the vibration at 178 cm⁻¹ (kinetic energy 72% Pd and 20% Hf), 0.63 from that at 186 cm⁻¹ (65% Pd, 22% Sb and 13% Hf) and 0.29 from that at 191 cm⁻¹ (47% Pd and 45% Sb). The lowest vibration that adds 0.1 or more is at 102 cm⁻¹ (73% Hf and 23% Pd), and adds 0.11. The polar vibrations' mean frequency, weighted by what each adds and taken over inverse squares, is 161 cm⁻¹. That leaves out those under 102 cm⁻¹, which together add only 0.06.", "The lowest optical vibration's kinetic energy is 74% Bi and 12% Pd, and the highest one's 47% Sb, 35% Pd and 17% Hf."]}, "run_times": {"this_property": ["r²SCAN DFPT Γ-point phonons, permittivity and Born charges with their ground state (11 atoms, 5×5×5 k-mesh, further k-points of its own for the field's response): 3.5 min on 16 vCPUs (Intel Xeon)."]}}